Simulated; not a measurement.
{"formula": "RbPdF4", "space_group": "C2/c", "property": "effective masses", "method": {"name": "r²SCAN without spin–orbit coupling or phonons, as the bare bands' conductivity masses, averaged over each edge's carriers at 300 K", "program": "The DFT code and BoltzTraP2 26.3.1", "known_error": "We have no test on magnets, whose masses depend strongly on the functional."}, "notes": ["A carrier's mass is the harmonic mean over directions.", "The distance to the next band is the least at one k-point, among the states within 0.1 eV of the edge.", "The moments are held in their order, which a real crystal may have lost at 300 K. Another order, even of nearly the same energy, can halve or double a heavy mass.", "The remaining notes are on the crystal's structure and ground state.", "r²SCAN can choose the wrong magnetic order, or give one to a crystal that really has none."], "caution": "Some of these results are doubtful; see the notes after them.", "structure": {"cell": {"a": 13.933, "b": 5.624, "c": 5.376, "beta": 114.53}, "sites": [["Rb", "4e", 0, 0.2362, 0.25], ["Pd", "4c", 0.25, 0.25, 0], ["F", "8f", 0.1019, 0.3204, 0.8775], ["F", "8f", 0.2116, 0.0775, 0.6467]], "relaxed_in": "r²SCAN", "starting_structure": "a calculated one from the Alexandria database"}, "values": {"electron_mass_mₑ": 2.4, "electron_masses_by_direction_mₑ": {"along b": 1.8, "along c": 1.9, "normal to the bc plane": 5.4}, "electron_density_of_states_mass_mₑ": 2.3, "effective_density_of_conduction_states_at_300_K_per_cm3": 8.9e+19, "distance_to_the_next_conduction_band_of_its_spin_eV": 0.0, "hole_mass_mₑ": 2.5, "hole_masses_by_direction_mₑ": {"along b": 1.4, "along c": 2.3, "normal to the bc plane": 39}, "hole_density_of_states_mass_mₑ": 3.4, "effective_density_of_valence_states_at_300_K_per_cm3": 1.6e+20, "distance_to_the_next_valence_band_of_its_spin_eV": 0.0}, "ground_state": {"method": "r²SCAN", "program": "dft", "energy_above_hull_meV_per_atom": 35, "magnetic_order": "antiferromagnetic"}, "notes_on_the_results": {"notes": ["The gap of these bands, 0.84 eV, is well under HSE06's, 2.45, so their edges may be other states than the real ones, or have other shapes.", "The magnetic cell is twice as large as the crystal's primitive cell. That folds the bands, so the next band can be the same one, brought from another wavevector.", "The remaining notes are on the crystal's structure and ground state.", "Without a U, the gap in r²SCAN of a compound with moments on an open d shell can be several times too narrow."]}, "run_times": {"this_property": ["r²SCAN single point with band energies, 5 runs (24 atoms, 100 k-points, spin-polarised): from 26 s (bands at 255 k-points) to 98 s (bands at 320 k-points) on 16 vCPUs, summing to 5.1 min.", "BoltzTraP2, band interpolation and Boltzmann transport (24 atoms, 8 bands, 550 irreducible k-points): 9 s on 4 vCPUs (Intel Xeon).", "Together these used 82 vCPU-minutes."]}}